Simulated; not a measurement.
{"formula": "Zr6Ir7Al16", "space_group": "Fm-3m", "property": "Mössbauer parameters", "of": {"nucleus": "193Ir"}, "method": {"name": "r²SCAN", "program": "dft", "known_error": "These runs use the DFT code's usual PAW data, as the ground state did."}, "notes": ["The hyperfine field rests on the calculated magnetic order, leaves out its orbital and dipolar parts, which can be as large, and isn't given as a value. It has hardly been tested at this nucleus, and may be several times off.", "Spin–orbit coupling is left out, which can move the gradients at and beside Ir. In our tests it moved some heavy elements' by next to nothing, and Bi's in Bi₂Se₃ by over half.", "The gradients are those of the magnetic state, whose order, uneven filling of the orbitals or slight distortion can give a site a gradient or an asymmetry that the structure's symmetry forbids.", "A range runs over a site's atoms, which the magnetic state makes differ."], "caution": "The crystal's structure or ground state is in some doubt; see the notes after the results.", "structure": {"cell": {"a": 12.288}, "sites": [["Zr", "24e", 0.3107, 0, 0], ["Ir", "4a", 0, 0, 0], ["Ir", "24d", 0, 0.25, 0.25], ["Al", "32f", 0.1198, 0.1198, 0.1198], ["Al", "32f", 0.3364, 0.3364, 0.3364]], "relaxed_in": "r²SCAN", "starting_structure": "a calculated one from the Materials Project"}, "values": {"sites": {"Ir1": {"isomer_shift_mm_per_s": 0.83, "quadrupole_splitting_mm_per_s": 0, "contact_hyperfine_field_T": null}, "Ir2": {"isomer_shift_mm_per_s": 0.65, "quadrupole_splitting_mm_per_s": -2.32, "Vzz_1e21_V_per_m2": -15.0, "asymmetry": {"from": 0.04, "to": 0.06}, "Vzz_axis": "along ⟨110⟩", "contact_hyperfine_field_T": null}}, "mean_isomer_shift_mm_per_s": 0.67}, "ground_state": {"method": "r²SCAN", "program": "dft", "energy_above_hull_meV_per_atom": 0, "magnetic_order": "antiferromagnetic", "kind_of_order_is_decided_in_this_method": false}, "notes_on_the_results": {"notes": ["The parameters are for atoms at rest. Velocities are for the γ ray of 73 keV. The splitting has the sign of eQVzz, for the ground level's tabulated quadrupole moment Q of +751 mb (Stone, IAEA, INDC(NDS)-0833, 2021). A site's number counts its element's sites in the structure's order.", "At Ir1 the calculation gives a contact hyperfine field of size 1.0 T.", "At Ir2 the calculation gives a contact hyperfine field of size 0.0 to 4.0 T.", "By Löwdin's projections in the DFT code, Ir1's d orbitals hold 8.30 electrons; Ir2's d orbitals hold 8.16 electrons, and dxy + dx²−y² − (dxz + dyz)/2 − dz² is −0.01, with z along the axis of Vzz. These counts move charge from anions to cations, so they compare only between sites with like neighbours, and to about 0.03 electron. A positive imbalance makes Vzz more positive, but uneven p orbitals, which aren't counted, often outweigh it.", "The isomer shift is against Ir metal, from the density at the nucleus by a straight line that is fitted to the measured shifts of 7 sites. So few sites make the known error itself unsure, and five of them are complex ions, which we calculated in salts of our own choice.", "The remaining notes are on the crystal's structure and ground state.", "The magnetic order is undecided, since the lowest states are too close to rank with confidence. DFT often gives a metal weak moments that the real one lacks, so this one's may not be real."]}, "run_times": {"this_property": ["r²SCAN single point with electric field gradients (58 atoms, 108 k-points, spin-polarised): 2.5 min on 16 vCPUs (Intel Xeon).", "r²SCAN single point with electric field gradients on a coarser k-mesh as a check (58 atoms, 64 k-points, spin-polarised): 83 s on 16 vCPUs (Intel Xeon).", "r²SCAN single point (58 atoms, 108 k-points, spin-polarised): 2.2 min on 16 vCPUs (AMD EPYC).", "Together these used 97 vCPU-minutes."]}}